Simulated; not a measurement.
{"formula": "SrBi2Ta2O9", "space_group": "Cmc2_1", "property": "core-level binding energy in X-ray photoemission", "of": {"line": "Bi 4f7/2"}, "method": {"name": "HSE06 without the valence electrons' spin–orbit coupling, with a core electron taken out of one atom in a supercell of 112 atoms, and the valence electrons relaxed (ΔSCF)", "program": "dft", "known_error": "In our tests without moments, this calculation in HSE06 put 15 measured lines of elements past Ti too low by 0.4 to 2.8 eV, so only differences between one element's crystals should be set against measurements."}, "notes": ["The hole leaves the supercell charged. The DFT code adds 0.34 eV for its periodic images, with the electrons' permittivity of 5.1 to 5.2 that it gives in r²SCAN.", "Counted from the valence band's top, an energy tells as much of that top as of the atom's charge, and a spectrum that is counted from the Fermi level would lie higher.", "The energies are the calculation's own, with no measured line to set their scale. In the supercell, the DFT code's search for a lower state of the electrons was off. Satellites, vibrations and surfaces are left out."], "structure": {"cell": {"a": 25.136, "b": 5.553, "c": 5.558}, "sites": [["Sr", "4a", 0, 0.2479, 0], ["Bi", "8b", 0.1999, 0.2819, 0.0865], ["Ta", "8b", 0.0833, 0.2521, 0.4971], ["O", "4a", 0, 0.2068, 0.4828], ["O", "8b", 0.0675, 0.491, 0.7453], ["O", "8b", 0.0836, 0.0132, 0.2252], ["O", "8b", 0.1567, 0.317, 0.4772], ["O", "8b", 0.2502, 0.0203, 0.2954]], "relaxed_in": "r²SCAN", "starting_structure": "a measured one from the Crystallography Open Database"}, "values": {"binding_energy_from_the_valence_band_top_eV": 155.09, "counted_from": "the valence band's top"}, "ground_state": {"method": "r²SCAN", "program": "dft", "energy_above_hull_meV_per_atom": 0, "magnetic_order": "none"}, "notes_on_the_results": {"notes": ["The same calculation in plain r²SCAN gives 156.86 eV. Part of that difference is the core's own, and alike in all of the element's crystals.", "The remaining notes are on the crystal's structure and ground state.", "Without spin–orbit coupling, a wide gap in r²SCAN of an oxide of Bi is typically within about 10% of the measured edge of absorption."]}, "run_times": {"this_property": ["HSE06 single point (28 atoms, 16 k-points): 45 s on 16 vCPUs (AMD EPYC).", "r²SCAN DFPT permittivity and Born charges with their ground state (28 atoms, 60 k-points, further k-points of its own for the field's response): 49 s on 16 vCPUs (AMD EPYC).", "pydefect, image-charge correction: 2 s on 4 vCPUs (AMD EPYC).", "HSE06 ΔSCF core-level binding energy from a ground state and a spin-polarised core-hole run (112 atoms, 4 k-points): 34 min on 32 vCPUs (AMD EPYC).", "r²SCAN single point (28 atoms, 16 k-points): 13 s on 4 vCPUs (AMD EPYC).", "r²SCAN ΔSCF core-level binding energy from a ground state and a spin-polarised core-hole run (112 atoms, 4 k-points): 1.9 min on 16 vCPUs (AMD EPYC).", "Together these used 19 vCPU-hours."]}}